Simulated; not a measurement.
{"formula": "YOF", "space_group": "R-3m", "property": "core-level binding energy in X-ray photoemission", "of": {"line": "F 1s"}, "method": {"name": "HSE06 without the valence electrons' spin–orbit coupling, with a core electron taken out of one atom in a supercell of 72 atoms, and the valence electrons relaxed (ΔSCF)", "program": "dft", "known_error": "In our tests without moments, this calculation in HSE06 missed 25 measured lines of B to Ti by 0.45 eV on average, mostly on the low side."}, "notes": ["The hole leaves the supercell charged. The DFT code adds 0.65 eV for its periodic images, with the electrons' permittivity of 3.1 to 3.3 that it gives in r²SCAN.", "Counted from the valence band's top, an energy tells as much of that top as of the atom's charge, and a spectrum that is counted from the Fermi level would lie higher.", "The energies are the calculation's own, with no measured line to set their scale. In the supercell, the DFT code's search for a lower state of the electrons was off. Satellites, vibrations and surfaces are left out.", "The remaining notes are on the crystal's structure and ground state.", "The gap in r²SCAN is typically 20 to 30% too narrow, by our tests."], "values": {"binding_energy_from_the_valence_band_top_eV": 681.32, "counted_from": "the valence band's top"}, "structure": {"cell": {"a": 3.797, "c": 18.905}, "sites": [["Y", "6c", 0, 0, 0.2415], ["O", "6c", 0, 0, 0.1213], ["F", "6c", 0, 0, 0.3696]], "relaxed_in": "r²SCAN", "starting_structure": "a measured one from the Crystallography Open Database"}, "ground_state": {"method": "r²SCAN", "program": "dft", "energy_above_hull_meV_per_atom": 0, "magnetic_order": "none"}, "notes_on_the_results": {"notes": ["The same calculation in plain r²SCAN gives 682.97 eV. Part of that difference is the core's own, and alike in all of the element's crystals."]}, "run_times": {"this_property": ["HSE06 single point (6 atoms, 96 k-points): 14 s on 16 vCPUs (AMD EPYC).", "r²SCAN DFPT permittivity and Born charges with their ground state (6 atoms, 108 k-points, 108-point k-mesh for the density and further k-points of its own for the field's response): 10 s on 4 vCPUs (AMD EPYC).", "pydefect, image-charge correction: 2 s on 4 vCPUs (AMD EPYC).", "HSE06 ΔSCF core-level binding energy from a ground state and a spin-polarised core-hole run (72 atoms, 8 k-points): 38 min on 32 vCPUs (AMD EPYC).", "r²SCAN single point (6 atoms, 96 k-points): 9 s on 4 vCPUs (AMD EPYC).", "r²SCAN ΔSCF core-level binding energy from a ground state and a spin-polarised core-hole run (72 atoms, 8 k-points): 90 s on 16 vCPUs (AMD EPYC).", "Together these used 21 vCPU-hours."]}}